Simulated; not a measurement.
{"formula": "Ag2MgSiTe4", "space_group": "I-42m", "property": "band gap", "method": {"name": "HSE06, without phonons or spin–orbit coupling, but for the values that name the coupling", "program": "dft", "known_error": "In our tests on 80 compounds of Cu or Ag, HSE06 missed the measured gap by 0.35 eV on average, and was usually too narrow."}, "notes": ["The change that spin–orbit coupling makes to the gap is from HSE06 made self-consistent with it."], "values": {"band_gap_eV": 1.43, "gap_type": "direct", "valence_top_at": "Γ", "conduction_bottom_at": "Γ", "least_direct_gap_eV": 1.43, "band_gap_with_spin_orbit_eV": 1.2, "least_direct_gap_with_spin_orbit_eV": 1.2}, "structure": {"cell": {"a": 6.265, "c": 12.552}, "sites": [["Ag", "4d", 0, 0.5, 0.25], ["Mg", "2a", 0, 0, 0], ["Si", "2b", 0, 0, 0.5], ["Te", "8i", 0.2296, 0.2296, 0.3799]], "relaxed_in": "r²SCAN+rVV10", "starting_structure": "a calculated one, made by putting other elements into a structure from the Materials Project or the Crystallography Open Database and relaxing it with the learned potential PET-OMat"}, "ground_state": {"method": "r²SCAN+rVV10", "program": "dft", "energy_above_hull_meV_per_atom": 26, "band_gap_eV": 0.99, "band_gap_with_spin_orbit_eV": 0.81, "magnetic_order": "none"}, "run_times": {"this_property": ["HSE06 single point with band energies (8 atoms, 75 k-points, bands at 2 k-points): 38 s on 16 vCPUs (AMD EPYC).", "HSE06 single point, 2 runs (8 atoms): 9 s (16 k-points) and 28 s (75 k-points) on 16 vCPUs (AMD EPYC).", "HSE06+SOC single point (8 atoms, 16 k-points): 50 s on 16 vCPUs (AMD EPYC).", "Together these used 33 vCPU-minutes."]}}